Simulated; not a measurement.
{"property": "XPS core-level shifts at a defect", "host": "silicon", "formula": "Si", "space_group": "Fd-3m", "defect": "As on a site of Si next to Ge on a site of Si", "symbol": "As_Si–Ge_Si(+1)", "charge": 1, "series": ["Core-level shifts of As in silicon", "Core-level shifts of Ge in silicon", "Core-level shifts of the host's atoms around a guest on a site of Si next to Ge on a site of Si in silicon"], "method": "Every value is calculated by DFT, and not measured, in the plane-wave PAW program VASP 6.6.1. The cell has 216 sites, on a lattice from r²SCAN in our DFT code, with one mean-value k-point, a cutoff of 410 eV, a finer grid for the density than usual and the PAW files As_GW, Ge_d_GW and Si_GW. The start is the lowest state of this charge in an earlier search of many sites, shapes and spins, in r²SCAN and HSE06. Its relaxation is in the meta-GGA r²SCAN, as a closed shell. That state's bonds, charges and core levels are used to choose at most three atoms, within 5.5 Å of the defect. On that structure, r²SCAN, the screened hybrid HSE06 and the GGA PBEsol give each one's binding energy as the difference of two total energies (ΔSCF), without and with a whole core hole. Its electron leaves the cell, the valence electrons relax, and the atoms and the other core electrons are held. The hole has no spin, and there is no spin–orbit coupling. Such an energy holds a constant of the PAW file, so only its shift is given, from a reference in the same supercell. Our own code aligns each cell with the perfect one by its far atoms' core levels, and takes out the potential of a charged defect's images, as Kumagai and Oba's point charges (Phys. Rev. B 89, 195205) in the crystal's calculated static permittivity. The warm-ups start from neutral atoms' density, which in a charged cell draws a harmless warning from VASP's mixer (BRMIX).", "definitions": "A positive shift is to a higher binding energy. It's that between two peaks of one sample, with one Fermi level, in the limit of few defects. A defect that moves the Fermi level also moves all the peaks together, which isn't counted. A charged defect's own potential is counted, with no screening by free carriers or by a nearby defect of the other sign. The initial-state part is from the Kohn–Sham core level in the ground state, and the screening part is the rest, which is negative where the electrons screen the hole better than at the reference. The final state is the one that an SCF with a closed shell reached, and there are no satellites, widths or intensities. Few atoms lie beside a dilute defect, so a shift doesn't show that its peak could be seen. A small v is a vacancy.", "lab_check": "This method missed its lab check, whose mark was a mean miss of 25%. On 36 shifts of a host's atom with one or two known bonds changed, r²SCAN's mean miss was 0.63 eV, or 56% of the measured shifts' mean size (59% in HSE06 and 52% in PBEsol). Of the 34 that were measured at 0.3 eV or more, it gave 33 the right sign and 1 almost no shift, but it gave the smaller shift of Si–H in silicon the wrong sign. All are lines of O, C, Si, Ge or As, so no metal's line was checked, and none was measured at a lone defect in a bulk crystal. They are of the same bond at a surface, at an interface or in a film, where its strain, screening and charge differ. Our shift was too large in 13 of the 14 where our defect was charged (mostly O–H), and too small in 15 of the 22 where it was neutral. On 6 shifts between two forms of a guest, mostly in heavily doped or implanted samples, r²SCAN's mean miss was 2.55 eV (89%), with every sign right. Most of that miss is from two shifts in SiO₂ between forms of opposite charge, which it made about 2.5 times too large.", "known_error": "In our tests in r²SCAN, a cell about twice as large moved 35 shifts at 16 charged defects by a mean 0.02 eV (1.5% of their mean size) and at most 0.08, and 12 shifts at 6 neutral ones by a mean 0.04 eV (6%) and at most 0.15, at a deep defect in silicon. A cutoff of 600 eV with harder PAW files for the light elements moved 20 shifts by a mean 0.01 eV (0.7%). Like atoms' core levels in the perfect cells differ by up to 0.04 eV, and mostly by under 0.01, so a shift of under 0.1 eV means little. Searching 61 defects again, with three times the random moves, found a lower state at 7 of their 183 stable charges (4%).", "notes": ["With one k-point, atoms that should be alike beside a deep defect in silicon can differ in their places and shifts, and the most shifted of them is the one given. ", "This PAW file for As freezes the shallow 3d shell that holds the hole, which can put its shifts off, above all beside O or F. ", "In our tests on a few gas molecules, the frozen core of this PAW file for Si made Si 2p shifts about 10% larger than all-electron ΔSCF's in PySCF with bonds to F or Cl, and about 20% with bonds to O."], "lines": [{"line": "As 3d", "atom": "As1", "which": "the defect's own As", "neighbours_in_r²SCAN": "3 Si at 2.41 to 2.42 Å and 1 Ge at 2.48 Å", "against": "the line of As_Si(+1) in the same crystal", "shift_eV": {"r²SCAN": -0.06, "HSE06": -0.06, "PBEsol": -0.05}, "agreement_between_methods": "The three methods agree that it's within 0.1 eV of zero. They span 0.01 eV.", "parts_in_r²SCAN_eV": {"initial_state": -0.04, "screening": -0.02}, "alignment_and_images_included_in_r²SCAN_eV": -0.01, "reference_sites_in_r²SCAN": [{"neighbours": "4 Si at 2.42 Å"}]}, {"line": "Ge 2p", "atom": "Ge2", "which": "the defect's own Ge", "neighbours_in_r²SCAN": "3 Si at 2.39 to 2.40 Å and 1 As at 2.48 Å", "against": "the line of Ge_Si(0) in the same crystal", "shift_eV": {"r²SCAN": 0.72, "HSE06": 0.75, "PBEsol": 0.66}, "agreement_between_methods": "The three methods agree on the sign. They span 0.09 eV, or 13% of their mean size.", "parts_in_r²SCAN_eV": {"initial_state": 0.71, "screening": 0.01}, "alignment_and_images_included_in_r²SCAN_eV": 0.21, "reference_sites_in_r²SCAN": [{"neighbours": "4 Si at 2.39 to 2.40 Å"}]}, {"line": "Si 2p", "atom": "Si6", "which": "the Si whose bonds the defect changes most, or one of several such, which is on or near a site of its own, 2.4 Å from the nearest part of the defect", "neighbours_in_r²SCAN": "3 Si at 2.35 to 2.36 Å and 1 As at 2.41 Å", "against": "the line of Si in the perfect crystal", "shift_eV": {"r²SCAN": 0.78, "HSE06": 0.8, "PBEsol": 0.71}, "agreement_between_methods": "The three methods agree on the sign. They span 0.09 eV, or 12% of their mean size.", "parts_in_r²SCAN_eV": {"initial_state": 0.8, "screening": -0.02}, "alignment_and_images_included_in_r²SCAN_eV": 0.2, "reference_sites_in_r²SCAN": [{"neighbours": "4 Si at 2.36 Å"}]}], "structure_in_r²SCAN": {"shape": "One As lies on a 4-fold site of Si, with 3 Si at 2.41 to 2.42 Å and 1 Ge at 2.48 Å. One Ge lies on a 4-fold site of Si, with 3 Si at 2.39 to 2.40 Å and 1 As at 2.48 Å. Those two atoms are 2.48 Å apart.", "largest_force_eV_per_Å": 0.02, "triplet_above_the_closed_shell_at_this_structure_and_k_point_eV": 1.04, "nearest_and_most_shifted_atoms": {"columns": "atom, x, y and z (Å from the defect's middle), and initial-state shift (eV; As 3d, Ge 2p and Si 2p) from its own site in the perfect crystal, or for one of the defect's own atoms from its reference", "rows": ["As1 -0.717 0.715 0.717 -0.04", "Ge2 0.717 -0.714 -0.717 +0.71", "Si3 2.059 -2.059 0.740 +0.38", "Si4 -0.740 -2.059 -2.059 +0.38", "Si5 2.061 0.743 -2.061 +0.38", "Si6 -2.099 2.101 -0.697 +0.80", "Si7 0.697 2.101 2.099 +0.80", "Si8 -2.102 -0.698 2.102 +0.80", "Si9 3.396 -0.668 -3.396 +0.23", "Si10 0.668 -3.396 -3.395 +0.23", "Si11 3.396 -3.396 -0.668 +0.23", "Si12 -3.434 0.715 3.434 +0.30", "Si13 -0.714 3.433 3.433 +0.30", "Si14 -3.432 3.433 0.715 +0.30", "Si15 -3.429 -2.032 0.682 +0.32", "Si16 -0.682 -2.032 3.429 +0.32"]}, "references": {"As_Si(+1)": "One As lies on a 4-fold site of Si, with 4 Si at 2.42 Å.", "Ge_Si(0)": "One Ge lies on a 4-fold site of Si, with 4 Si at 2.39 to 2.40 Å."}, "primitive_cell_Å": ["0.0000 2.7221 -2.7221", "-2.7221 -2.7221 0.0000", "0.0000 2.7221 2.7221"], "supercell_matrix": [[-3, -6, -3], [-3, 0, 3], [-3, 0, -3]], "nearest_image_Å": 16.3}, "run_times": ["r²SCAN relaxation in VASP, with core levels and a triplet's single point, 3 runs (216 atoms): 873 to 1,654 s each on 16 vCPUs (AMD EPYC).", "r²SCAN relaxation of the perfect cell in VASP, with core levels (216 atoms): 643 s on 16 vCPUs (AMD EPYC).", "r²SCAN single point in VASP, and its Bader charges in critic2 (216 atoms): 1,472 s on 16 vCPUs (AMD EPYC).", "r²SCAN single points without a core hole and with each, in VASP, from a semilocal warm-up, 4 runs (216 atoms): 648 to 1,900 s each on 16 vCPUs (AMD EPYC, Intel Xeon).", "HSE06 single point without a core hole, in VASP, from a semilocal warm-up, 4 runs (216 atoms): 1,165 to 1,750 s each on 16 vCPUs (AMD EPYC, Intel Xeon).", "HSE06 single point with a core hole, in VASP, from a semilocal warm-up, 6 runs (216 atoms): 1,073 to 2,821 s each on 16 vCPUs (AMD EPYC, Intel Xeon).", "PBEsol single points without a core hole and with each, in VASP, from a semilocal warm-up, 4 runs (216 atoms): 422 to 1,043 s each on 16 vCPUs (AMD EPYC).", "PBEsol single point without a core hole, in VASP, from a semilocal warm-up (216 atoms): 143 s on 16 vCPUs (Intel Xeon)."]}